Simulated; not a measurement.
{"material": "amorphous SiO₂/largely crystalline HfO₂ with an oxide layer of Sn, at 10.9×10¹⁴ cations/cm²", "family": "thinner and thicker dipole layers between amorphous silica and largely crystalline hafnia", "design": {"dopant": "Sn", "codopant": null, "share": 50, "cations": 12}, "added_cations_1e14_per_cm2": {"Sn": 10.88}, "method": "Learned potentials made this structure. NEP89 quenched the two films, and PET-MAD relaxed them, and then, with every mass set to 25 u, melted the middle of the stack at 5000 K, held it at 3200 K for 4.5 ps, cooled it to 1400 K in 9 ps and then to 100 K, and relaxed it. r²SCAN at 500 eV (PAW, Γ point, dipole correction) then relaxed it for up to 12 steps, towards 0.12 eV/Å. Atoms tagged 0 stayed where the potentials put them, and those tagged 2 moved as one body. The undoped stacks' and crystalline oxides' values were calculated beforehand in the DFT code, with the same PAW files. A threshold shift is the vacuum step of a blank, which is the same stack with a layer of HfO₂, less this stack's. The blank's layer has as many cations as this one. What HSE06 adds to the blank is taken from a blank with eight. No cell was tested for whether bonds still join the silica to the hafnia.", "check_against_measurements": "At this dose the method failed its check. With La, Al and Y, mean shifts from the blank were 0.37 V off, where predicting no shift gives 0.29, though the three came out in the measured order. From the stack with no layer, which wasn't the check's zero, they were 0.20 V off. The measured values were interpolated or scaled from other doses, and the other elements and quantities are unchecked at this one. No measured shift was compared for Sn.", "limits": "There is no silicon channel, gate metal or fixed charge, and the layer was put at the interface by hand. The potentials have no explicit long-range electrostatics. PET-MAD's energies favour large dipoles more than r²SCAN's do, so it probably exaggerates differences between layers. The slab's free faces can set its gap. The melt's height is fixed by an assumed volume for each oxide, which the added thickness mostly repeats.", "note": "This is one small glass. Its step scatters from glass to glass by 0.6 to 1.2 V, depending on the layer, so only the mean of many is a prediction. A state's shares are as the DFT code divides it among the atoms, and another division would give other shares.", "zero_of_the_shifts": "The blank only adds HfO₂ to HfO₂, which should shift nothing, yet its vacuum step lies 0.41 ± 0.05 V from that of the stack with no layer, for an unknown cause. So the zero of these shifts is unsure by about that much, and those from the blank were mostly more negative than the measured ones.", "threshold_shift_of_all_cells_V": {"mean": 0.073, "standard_error": 0.07, "cells": 122, "mean_from_the_stack_with_no_layer": 0.473}, "r2SCAN": {"vacuum_step_hafnia_less_silica_eV": -1.677, "slab_gap_eV": 2.482, "highest_filled_state_shares": {"O": 0.96, "Si": 0.01, "Hf": 0.0, "Sn": 0.02}, "lowest_empty_state_shares": {"O": 0.59, "Si": 0.02, "Hf": 0.02, "Sn": 0.36}, "threshold_shift_V": 0.152, "largest_force_left_eV_per_angstrom": 0.063, "dopants": {"Sn": {"effective_coordination_number": 5.07, "oxygen_bond_angstrom": 2.044, "share_of_its_oxygens_on_Si": 0.37, "share_of_its_oxygens_on_Hf": 0.39}}, "Si_O_Si_bridges": 40, "oxygens_on_one_Si": 16, "O_O_bonds": 0}, "structure_from_the_learned_potentials": {"cell_angstrom": [10.5, 10.5, 31.0], "elements": "O O Si Si O O O O O Si O O O Si Si Si O O Si O Si O O Si O Si O Si O O O O O O O Si Si O Si O Si Si Si O O O Si Si O Si O O O O Si O O Si O O O O O O Si O O O O O Si O Hf O O O O Hf Hf Hf O O O O O Hf O Hf O Hf O O O O Hf Hf O O Hf O O O Hf Hf Hf O O O O Hf O O Hf O O Hf Hf O O O O O O O O Hf O Hf O O O O Hf O O O Hf Hf O Hf O O Hf O O O O Sn Sn O Sn O Sn Sn O Sn O Sn Sn O O O Sn O O O O O O O O O O O O Sn O Sn Sn O", "tags": "010111000101001111101011001110110110000000100001010000011011101101010011221212221111212121112222121211121222112221121122122111121112122122211212111111111111111111111111111111111111", "positions_angstrom": [[4.548, 9.423, 6.376], [9.676, 3.56, 9.529], [1.286, 8.733, 8.985], [0.309, 3.266, 10.637], [3.912, 5.571, 16.378], [2.801, 1.259, 10.412], [8.358, 1.677, 8.546], [8.595, 7.397, 7.84], [8.01, 4.345, 7.651], [5.345, 7.995, 14.519], [7.079, 8.586, 5.886], [0.439, 1.686, 11.168], [4.397, 6.359, 8.763], [4.321, 5.8, 7.266], [5.855, 10.358, 12.524], [0.741, 4.568, 13.406], [8.954, 8.664, 10.294], [6.746, 7.262, 14.599], [7.415, 5.948, 10.978], [0.946, 1.65, 8.528], [9.342, 7.393, 9.313], [2.76, 8.645, 8.298], [6.32, 1.484, 9.906], [8.102, 9.48, 17.454], [8.089, 6.135, 5.66], [7.242, 4.876, 6.307], [7.382, 9.936, 12.138], [2.32, 2.243, 9.219], [10.199, 5.555, 14.134], [6.336, 0.711, 5.404], [4.816, 10.327, 11.31], [5.373, 9.438, 13.769], [6.229, 2.314, 7.444], [6.29, 5.239, 10.096], [4.644, 8.297, 15.987], [0.662, 1.818, 6.917], [0.393, 9.435, 6.31], [3.767, 2.085, 8.378], [6.037, 2.273, 5.846], [2.039, 2.406, 6.342], [8.977, 3.139, 8.115], [6.831, 1.205, 8.444], [1.559, 0.475, 11.278], [0.237, 0.528, 6.011], [6.647, 10.227, 7.823], [4.456, 2.57, 5.705], [3.451, 2.866, 6.961], [8.093, 8.53, 11.712], [1.895, 8.942, 5.868], [3.831, 5.585, 13.02], [9.952, 2.892, 6.832], [6.951, 3.549, 5.334], [3.434, 4.455, 7.243], [9.718, 8.455, 5.717], [8.378, 7.651, 6.252], [3.866, 0.454, 18.014], [1.738, 3.595, 9.855], [3.227, 8.516, 6.724], [5.646, 1.593, 12.786], [8.119, 2.324, 13.389], [2.387, 0.299, 12.623], [3.613, 6.975, 6.396], [0.759, 3.111, 14.162], [4.3, 3.71, 10.335], [6.135, 9.835, 6.326], [8.786, 6.095, 10.111], [0.512, 7.299, 9.162], [6.894, 7.46, 11.337], [0.296, 9.447, 7.923], [5.799, 5.492, 6.7], [4.674, 5.315, 10.14], [8.943, 7.824, 12.894], [1.435, 0.2, 24.136], [5.27, 8.954, 23.657], [9.136, 9.556, 16.216], [0.066, 0.204, 25.609], [3.608, 5.462, 19.32], [9.272, 1.949, 25.236], [1.434, 7.2, 24.135], [9.272, 8.948, 25.239], [0.704, 7.183, 22.025], [6.515, 0.037, 22.091], [9.196, 3.504, 21.528], [2.221, 9.523, 15.442], [5.315, 7.203, 25.615], [2.472, 3.777, 19.75], [8.127, 0.199, 25.664], [7.403, 7.24, 19.786], [2.547, 1.95, 23.852], [10.412, 5.355, 21.487], [3.756, 7.152, 21.48], [6.219, 5.315, 19.994], [0.067, 7.202, 25.609], [8.126, 3.7, 25.663], [4.019, 8.948, 25.24], [6.683, 7.2, 24.141], [8.88, 2.422, 16.327], [0.019, 5.456, 23.652], [2.42, 0.142, 19.685], [7.795, 1.95, 23.853], [3.915, 3.892, 21.393], [7.129, 5.419, 17.609], [7.615, 3.83, 20.329], [1.434, 3.7, 24.135], [4.993, 9.022, 21.548], [8.126, 7.199, 25.666], [5.315, 0.202, 25.613], [7.796, 5.451, 23.852], [0.626, 2.292, 19.581], [4.896, 2.023, 21.541], [7.797, 8.949, 23.853], [5.315, 3.702, 25.615], [4.019, 5.449, 25.241], [8.719, 5.757, 20.445], [1.235, 3.727, 21.942], [4.02, 1.948, 25.242], [7.601, 0.15, 20.401], [6.357, 7.222, 21.882], [0.02, 8.954, 23.652], [5.269, 5.454, 23.658], [0.892, 10.498, 18.293], [0.066, 3.701, 25.607], [2.874, 3.701, 25.663], [4.012, 0.216, 21.818], [8.604, 8.638, 20.822], [0.103, 2.022, 21.544], [6.404, 3.749, 22.065], [6.684, 0.199, 24.141], [6.531, 1.917, 20.27], [8.303, 8.092, 18.241], [5.601, 7.312, 18.625], [2.875, 0.199, 25.664], [4.878, 9.095, 17.974], [0.019, 1.955, 23.65], [2.548, 8.95, 23.849], [1.247, 0.258, 21.824], [9.271, 5.45, 25.237], [6.683, 3.7, 24.141], [5.268, 1.955, 23.657], [2.523, 7.216, 19.82], [1.206, 8.77, 20.066], [2.874, 7.2, 25.662], [10.406, 9.068, 21.524], [2.547, 5.45, 23.85], [9.286, 0.518, 21.368], [4.007, 6.035, 11.446], [0.492, 1.16, 16.154], [6.44, 3.269, 13.854], [7.341, 3.598, 16.884], [2.272, 5.204, 13.367], [9.639, 1.92, 14.523], [3.718, 9.112, 19.869], [1.928, 0.791, 14.487], [4.752, 1.824, 10.937], [7.538, 4.594, 14.993], [2.85, 7.227, 16.057], [3.426, 1.839, 15.143], [0.578, 9.412, 16.538], [4.132, 2.241, 16.931], [4.852, 4.376, 13.342], [3.031, 7.881, 17.965], [3.213, 1.913, 20.247], [5.13, 5.465, 17.974], [1.198, 5.52, 19.953], [0.229, 4.277, 11.873], [0.07, 0.37, 13.795], [8.511, 3.063, 18.676], [6.22, 9.266, 19.855], [7.61, 5.119, 12.362], [6.561, 9.794, 17.126], [5.446, 3.399, 18.023], [8.582, 0.252, 18.489], [5.972, 2.551, 15.721], [0.898, 7.422, 16.348], [2.674, 3.219, 17.896], [5.038, 5.537, 21.61], [1.313, 9.648, 10.358], [8.319, 6.192, 13.926], [10.031, 1.687, 17.931], [4.101, 6.988, 13.924]]}, "structure_after_r2SCAN": {"cell_angstrom": [10.5, 10.5, 31.0], "elements": "O O Si Si O O O O O Si O O O Si Si Si O O Si O Si O O Si O Si O Si O O O O O O O Si Si O Si O Si Si Si O O O Si Si O Si O O O O Si O O Si O O O O O O Si O O O O O Si O Hf O O O O Hf Hf Hf O O O O O Hf O Hf O Hf O O O O Hf Hf O O Hf O O O Hf Hf Hf O O O O Hf O O Hf O O Hf Hf O O O O O O O O Hf O Hf O O O O Hf O O O Hf Hf O Hf O O Hf O O O O Sn Sn O Sn O Sn Sn O Sn O Sn Sn O O O Sn O O O O O O O O O O O O Sn O Sn Sn O", "tags": "010111000101001111101011001110110110000000100001010000011011101101010011221212221111212121112222121211121222112221121122122111121112122122211212111111111111111111111111111111111111", "positions_angstrom": [[4.548, 9.423, 6.376], [9.682, 3.565, 9.52], [1.286, 8.733, 8.985], [0.316, 3.278, 10.62], [3.816, 5.718, 16.31], [2.8, 1.266, 10.401], [8.358, 1.677, 8.546], [8.595, 7.397, 7.84], [8.01, 4.345, 7.651], [5.357, 8.003, 14.454], [7.079, 8.586, 5.886], [0.449, 1.702, 11.165], [4.397, 6.359, 8.763], [4.321, 5.8, 7.266], [5.876, 10.363, 12.467], [0.757, 4.568, 13.375], [8.955, 8.656, 10.27], [6.746, 7.25, 14.556], [7.419, 5.934, 10.944], [0.946, 1.65, 8.528], [9.349, 7.384, 9.302], [2.76, 8.645, 8.298], [6.336, 1.521, 9.904], [8.084, 9.628, 17.387], [8.089, 6.135, 5.66], [7.242, 4.876, 6.307], [7.404, 9.934, 12.097], [2.316, 2.247, 9.208], [10.203, 5.532, 14.12], [6.336, 0.711, 5.404], [4.833, 10.323, 11.255], [5.405, 9.436, 13.703], [6.229, 2.314, 7.444], [6.292, 5.221, 10.07], [4.648, 8.364, 15.903], [0.662, 1.818, 6.917], [0.393, 9.435, 6.31], [3.767, 2.085, 8.378], [6.037, 2.273, 5.846], [2.039, 2.406, 6.342], [8.977, 3.139, 8.115], [6.831, 1.205, 8.444], [1.563, 0.481, 11.265], [0.237, 0.528, 6.011], [6.647, 10.227, 7.823], [4.456, 2.57, 5.705], [3.451, 2.866, 6.961], [8.096, 8.521, 11.678], [1.895, 8.942, 5.868], [3.838, 5.592, 12.996], [9.952, 2.892, 6.832], [6.951, 3.549, 5.334], [3.434, 4.455, 7.243], [9.718, 8.455, 5.717], [8.378, 7.651, 6.252], [3.848, 0.593, 17.993], [1.746, 3.604, 9.841], [3.227, 8.516, 6.724], [5.656, 1.592, 12.749], [8.124, 2.328, 13.362], [2.392, 0.327, 12.613], [3.613, 6.975, 6.396], [0.771, 3.09, 14.096], [4.301, 3.705, 10.339], [6.135, 9.835, 6.326], [8.794, 6.083, 10.092], [0.512, 7.299, 9.162], [6.9, 7.446, 11.31], [0.296, 9.447, 7.923], [5.799, 5.492, 6.7], [4.679, 5.31, 10.122], [8.95, 7.804, 12.854], [1.237, 0.392, 24.052], [5.072, 9.146, 23.573], [9.158, 9.745, 16.191], [-0.132, 0.396, 25.525], [3.521, 5.618, 19.188], [9.074, 2.142, 25.152], [1.236, 7.392, 24.051], [9.074, 9.141, 25.155], [0.507, 7.366, 21.969], [6.325, 0.244, 21.989], [9.043, 3.684, 21.436], [2.276, 9.655, 15.461], [5.117, 7.395, 25.531], [2.352, 3.949, 19.619], [7.928, 0.392, 25.58], [7.327, 7.411, 19.684], [2.349, 2.142, 23.768], [10.289, 5.544, 21.395], [3.648, 7.294, 21.387], [6.099, 5.506, 19.923], [-0.131, 7.395, 25.525], [7.928, 3.893, 25.579], [3.821, 9.141, 25.156], [6.485, 7.392, 24.057], [8.892, 2.513, 16.287], [-0.179, 5.648, 23.568], [2.448, 0.256, 19.734], [7.597, 2.143, 23.768], [3.785, 4.075, 21.289], [7.089, 5.479, 17.582], [7.501, 4.012, 20.212], [1.236, 3.892, 24.051], [4.907, 9.153, 21.437], [7.928, 7.392, 25.582], [5.117, 0.394, 25.529], [7.597, 5.643, 23.768], [0.495, 2.576, 19.509], [4.767, 2.201, 21.438], [7.599, 9.142, 23.769], [5.117, 3.894, 25.531], [3.821, 5.642, 25.157], [8.616, 5.921, 20.327], [1.082, 3.917, 21.882], [3.822, 2.141, 25.158], [7.483, 0.337, 20.317], [6.23, 7.403, 21.811], [-0.178, 9.147, 23.568], [5.071, 5.647, 23.574], [0.837, 10.65, 18.336], [-0.132, 3.894, 25.523], [2.676, 3.893, 25.579], [3.828, 0.342, 21.57], [8.496, 8.824, 20.742], [-0.035, 2.221, 21.459], [6.249, 3.931, 21.967], [6.486, 0.391, 24.057], [6.4, 2.101, 20.181], [8.273, 8.227, 18.155], [5.561, 7.459, 18.479], [2.676, 0.392, 25.58], [4.842, 9.234, 17.839], [-0.179, 2.147, 23.566], [2.35, 9.143, 23.765], [1.107, 0.463, 21.774], [9.073, 5.642, 25.153], [6.485, 3.893, 24.057], [5.07, 2.148, 23.573], [2.462, 7.358, 19.682], [1.202, 8.923, 20.084], [2.676, 7.392, 25.578], [10.297, 9.258, 21.442], [2.349, 5.643, 23.766], [9.155, 0.711, 21.285], [4.02, 6.033, 11.426], [0.546, 1.273, 16.161], [6.447, 3.272, 13.82], [7.311, 3.67, 16.833], [2.284, 5.2, 13.346], [9.632, 1.929, 14.505], [3.704, 9.178, 19.741], [1.929, 0.895, 14.451], [4.746, 1.816, 10.903], [7.535, 4.613, 14.956], [2.79, 7.388, 15.936], [3.431, 1.941, 15.086], [0.605, 9.568, 16.544], [4.069, 2.355, 16.887], [4.87, 4.394, 13.329], [2.926, 8.068, 17.83], [3.104, 2.118, 20.155], [5.074, 5.6, 17.868], [1.107, 5.712, 19.887], [0.238, 4.301, 11.847], [0.077, 0.372, 13.823], [8.414, 3.159, 18.614], [6.162, 9.404, 19.766], [7.614, 5.11, 12.332], [6.546, 9.93, 17.036], [5.354, 3.541, 17.94], [8.518, 0.394, 18.446], [5.976, 2.585, 15.694], [0.827, 7.575, 16.199], [2.58, 3.341, 17.788], [4.917, 5.698, 21.525], [1.311, 9.648, 10.36], [8.331, 6.189, 13.885], [10.004, 1.8, 17.894], [4.101, 7.016, 13.865]]}, "run_times": ["melt and quench of 2 cells with the learned potential PET-MAD, 64 runs (180 atoms): 2,368 to 6,278 s each on 4 vCPUs (AMD EPYC, Intel Xeon).", "r²SCAN relaxation, 126 runs (180 atoms): 95 to 953 s each on 16 vCPUs (AMD EPYC, Intel Xeon).", "HSE06 single point, 4 runs (180 atoms): 495 to 912 s each on 16 vCPUs (AMD EPYC, Intel Xeon)."]}